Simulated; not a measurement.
{"conductor": "RuAl (CsCl type)", "space_group": "Pm-3m (221)", "shape": "a free-standing (111) film with both faces ending in Al", "atoms_in_the_bare_cut's_repeat": "Al7Ru6", "cover_on_the_upper_face": "N", "nominal_thickness_nm_at_r²SCAN's_lattice": 1.12, "series": ["The (111) films of RuAl (CsCl type) with both faces ending in Al, with N on the upper face", "Covers on the 1.12 nm (111) film of RuAl (CsCl type) with both faces ending in Al"], "about": "The ballistic conductance counts the channels that are open along the current, with the atoms at rest. It's the most that this perfect periodic structure could pass, with ideal contacts, and isn't a resistivity: a real line conducts far less once it's longer than a mean free path, and roughness can scatter its surface's states most.", "method": "Plane-wave PAW DFT in VASP, in r²SCAN, PBEsol and RPBE, at 450 eV, with the datasets N, Al and Ru_pv, about 13 Å of vacuum and no dipole correction. The structure is r²SCAN's, and in PBEsol and RPBE it's scaled evenly to that method's own bulk volume, without being relaxed again. The self-consistent run, which gives the work function, has a Gaussian smearing of 0.06 eV, and k-points that span 60 Å or more. In its fixed potential we took the bands and their slopes at 883 k-points in r²SCAN, on a mesh that is 2 times as fine near the Fermi level. Our own script then continued each level linearly across its cell of that mesh, found the chemical potential at 300 K, and averaged the number of open channels over the electrons' energies. The bulk's values are calculated likewise, along the same direction. The nominal thickness is that of a layer that holds the conductor's atoms at the bulk's mean volume for an atom. The adsorption energy is over the bare film and half of a molecule of N2, at 0 K and with no zero-point energy, so a negative one binds. 1 fΩ m² is 10⁻¹⁵ Ω m², and one quantum is 77.5 µS.", "structure_found_by": "It's a flat cut through the crystal. It keeps r²SCAN's bulk lattice along its plane, in the shortest repeat. PBEsol relaxed all its atoms, both as cut and from a shaken start with no symmetry. The shaken one ended no lower, to within 6 meV, so r²SCAN then relaxed the other. Longer repeats and other packings weren't searched, so it needn't be the lowest form, and a real film might reconstruct or break up. One N atom in each repeat was then set on the upper face at 6 places in turn, and the whole film was shaken and relaxed in PBEsol. Those ended up to 0.13 eV apart, and r²SCAN relaxed the lowest, in any symmetry that it nearly had and that cost it no energy. It did the same for the next that was over 0.02 eV higher, and this is the lower of the two. Other coverages, other orders and starts beneath the face weren't tried. The cover has one atom in each repeat of the bare film, or 6.5 per nm². It's perfectly ordered, so it changes the bands but scatters nothing. Its atoms lie 4.2 Å apart, in rows that are 3.7 Å apart and run at 0° to [10-1] and 90° to [1-21]. r²SCAN's relaxation has 0.1 eV of smearing, and k-points that span 40 Å or more. With those it also tried a start with parallel moments and one with mixed signs. No moment of 0.1 μB stayed that lowers the cell by 3 meV, so the final runs start with no spin.", "tests": "Our sums gave free electrons' exact conductance within 1% in one, two and three dimensions, but they can miscount at a node or a small gap, usually upwards, unless the mesh there is very fine. Several metals' bulk conductances are within about 1% of those that a second code, our DFT code, gave by another method, and CoSi's and CuAl2's within 3%. A finer mesh moved most tested bulks' by at most about 1%. In seven films, of Cu, Ru, Mo, NiAl, MoP, CoSi and NbAs, a cutoff of 600 eV, 5 Å more vacuum, denser k-points or a finer mesh for the bands moved r²SCAN's conductance by at most 1.1%, its excess energy by 0.4% and its work function by 0.03 eV (0.7%). ", "lab_check": "The conductance hasn't been checked against measurements. The work functions missed our check, on 24 clean faces of ten elements, in films of 1.5 nm or more, against Derry, Kern and Worth's recommended values (as arXiv:1902.07811 quotes them). On average r²SCAN's were 0.28 eV (5.9%) off, PBEsol's 0.20 eV (4.2%) and RPBE's 0.41 eV (8.7%), mostly too low, where our mark was 5%. Their changes between faces were 38 to 43% off, against a mark of 35%, though about 89% had the right sign.", "results": {"r²SCAN": {"ballistic_conductance_along": {"[10-1]": {"in_quanta_of_2e2_over_h_per_nm_of_width": 9.03, "per_area_of_the_cross_section_per_fOhm_m2": 0.625, "the_bulk's_per_fOhm_m2": 1.36, "over_the_bulk's": 0.459, "over_the_bare_film's": 0.87, "quanta_with_the_chemical_potential_shifted_by_eV": {"-0.2": 10.3, "-0.1": 9.44, "+0.1": 7.93, "+0.2": 6.29}, "conductivity_over_the_bulk's_if_all_states_had_one_lifetime": 0.197}, "[1-21]": {"in_quanta_of_2e2_over_h_per_nm_of_width": 8.87, "per_area_of_the_cross_section_per_fOhm_m2": 0.614, "the_bulk's_per_fOhm_m2": 1.37, "over_the_bulk's": 0.449, "over_the_bare_film's": 0.875, "quanta_with_the_chemical_potential_shifted_by_eV": {"-0.2": 10.5, "-0.1": 9.67, "+0.1": 7.45, "+0.2": 5.94}, "conductivity_over_the_bulk's_if_all_states_had_one_lifetime": 0.204}}, "density_of_states_at_the_chemical_potential_per_eV_and_atom_of_the_conductor": 0.745, "the_bulk's_density_of_states": 0.773, "mean_of_the_two_faces'_work_functions_eV": 4.42, "adsorption_energy_eV_per_atom": 0.06}, "PBEsol": {"lengths_scaled_by": 0.9978, "ballistic_conductance_along": {"[10-1]": {"in_quanta_of_2e2_over_h_per_nm_of_width": 8.81, "per_area_of_the_cross_section_per_fOhm_m2": 0.611, "the_bulk's_per_fOhm_m2": 1.37, "over_the_bulk's": 0.446, "over_the_bare_film's": 0.845, "quanta_with_the_chemical_potential_shifted_by_eV": {"-0.2": 10.6, "-0.1": 9.32, "+0.1": 7.82, "+0.2": 6.34}, "conductivity_over_the_bulk's_if_all_states_had_one_lifetime": 0.185}, "[1-21]": {"in_quanta_of_2e2_over_h_per_nm_of_width": 8.8, "per_area_of_the_cross_section_per_fOhm_m2": 0.61, "the_bulk's_per_fOhm_m2": 1.37, "over_the_bulk's": 0.444, "over_the_bare_film's": 0.862, "quanta_with_the_chemical_potential_shifted_by_eV": {"-0.2": 10.8, "-0.1": 9.51, "+0.1": 7.51, "+0.2": 6.07}, "conductivity_over_the_bulk's_if_all_states_had_one_lifetime": 0.195}}, "density_of_states_at_the_chemical_potential_per_eV_and_atom_of_the_conductor": 0.788, "the_bulk's_density_of_states": 0.794, "mean_of_the_two_faces'_work_functions_eV": 4.45, "adsorption_energy_eV_per_atom": -0.13}, "RPBE": {"lengths_scaled_by": 1.0125, "ballistic_conductance_along": {"[10-1]": {"in_quanta_of_2e2_over_h_per_nm_of_width": 8.77, "per_area_of_the_cross_section_per_fOhm_m2": 0.599, "the_bulk's_per_fOhm_m2": 1.33, "over_the_bulk's": 0.451, "over_the_bare_film's": 0.854, "quanta_with_the_chemical_potential_shifted_by_eV": {"-0.2": 10.6, "-0.1": 9.35, "+0.1": 7.55, "+0.2": 6.1}, "conductivity_over_the_bulk's_if_all_states_had_one_lifetime": 0.189}, "[1-21]": {"in_quanta_of_2e2_over_h_per_nm_of_width": 8.72, "per_area_of_the_cross_section_per_fOhm_m2": 0.596, "the_bulk's_per_fOhm_m2": 1.33, "over_the_bulk's": 0.448, "over_the_bare_film's": 0.868, "quanta_with_the_chemical_potential_shifted_by_eV": {"-0.2": 10.7, "-0.1": 9.55, "+0.1": 7.17, "+0.2": 5.81}, "conductivity_over_the_bulk's_if_all_states_had_one_lifetime": 0.199}}, "density_of_states_at_the_chemical_potential_per_eV_and_atom_of_the_conductor": 0.852, "the_bulk's_density_of_states": 0.855, "mean_of_the_two_faces'_work_functions_eV": 4.31, "adsorption_energy_eV_per_atom": 0.41}}, "agreement_on_the_conductance_per_area": {"[10-1]": {"range_across_methods_as_percent_of_their_mean": 4, "it_is": "below the bulk's in every method"}, "[1-21]": {"range_across_methods_as_percent_of_their_mean": 3, "it_is": "below the bulk's in every method"}}, "inside_the_film": {"about": "In r²SCAN. The shares of the conductance along [10-1] weigh each state by its projections on the atoms' spheres, which favour d orbitals.", "layers": 13, "spacings_of_the_top_layers_in_the_bulk_and_here_A": [[0.861, 0.921], [0.861, 0.772], [0.861, 0.812]], "the_cover": {"atoms_per_nm2": 6.5, "height_over_the_conductor's_highest_atom_A": 0.33, "bonds_within_1.25_times_its_shortest_A": {"Ru": [1.89], "Al": [2.14, 2.14, 2.25]}, "percent_of_the_conductance": 3.2}, "percent_of_the_conductance_by_layer_from_the_top": [["Al", 0.7], ["Ru", 14.8], ["Al", 0.3], ["Ru", 13.3], ["Al", 0.3], ["Ru", 13.7], ["Al", 0.3], ["Ru", 14.8], ["Al", 0.4], ["Ru", 16.4], ["Al", 0.6], ["Ru", 19.4], ["Al", 1.7]]}, "structure_in_r²SCAN": {"repeat_A": [[4.2186, 0.0, 0.0], [2.1093, 3.6534, 0.0]], "currents'_directions": {"[10-1]": [1.0, 0.0, 0.0], "[1-21]": [0.0, -1.0, 0.0]}, "atoms_A": [["Al", -0.07, -0.063, 7.71], ["Ru", 2.041, 1.154, 8.353], ["Al", 4.149, 2.373, 9.276], ["Ru", -0.07, -0.063, 10.154], ["Al", 2.043, 1.153, 10.985], ["Ru", 4.152, 2.371, 11.822], ["Al", -0.074, -0.061, 12.728], ["Ru", 2.032, 1.159, 13.599], ["Al", 4.131, 2.383, 14.357], ["Ru", -0.075, -0.06, 15.371], ["Al", 2.101, 1.119, 16.182], ["Ru", 4.234, 2.324, 16.955], ["Al", 0.164, -0.198, 17.876], ["N", 1.242, 1.615, 18.207]]}, "notes_on_the_results": {"doubts": ["In r²SCAN the cover is unstable to its molecules at this coverage."]}, "run_times": ["r²SCAN relaxation of a bulk crystal, in VASP, 3 runs (1 to 2 atoms): 12 to 28 s each on 16 vCPUs (AMD EPYC).", "r²SCAN bands of a bulk crystal, in VASP (2 atoms): 431 s on 16 vCPUs (Intel Xeon).", "PBEsol relaxation of a bulk crystal, in VASP, 4 runs (1 to 2 atoms): 6 to 12 s each on 16 vCPUs (AMD EPYC, Intel Xeon).", "PBEsol bands of a bulk crystal, in VASP (2 atoms): 132 s on 16 vCPUs (Intel Xeon).", "RPBE relaxation of a bulk crystal, in VASP, 4 runs (1 to 2 atoms): 6 to 16 s each on 16 vCPUs (AMD EPYC).", "RPBE bands of a bulk crystal, in VASP (2 atoms): 176 s on 16 vCPUs (Intel Xeon).", "PBEsol relaxation of a film, in VASP, 10 runs (13 to 14 atoms): 98 to 2,452 s each on 16 vCPUs (AMD EPYC, Intel Xeon).", "r²SCAN relaxation of a film, in VASP, 3 runs (13 to 14 atoms): 312 to 1,356 s each on 16 vCPUs (AMD EPYC).", "r²SCAN single point of a film, in VASP, 7 runs (13 to 14 atoms): 347 to 1,593 s each on 16 vCPUs (AMD EPYC, Intel Xeon).", "r²SCAN bands of a film, in VASP, 2 runs (13 to 14 atoms): 5,372 to 6,207 s each on 16 vCPUs (AMD EPYC, Intel Xeon).", "r²SCAN single point of a bulk crystal, in VASP, 2 runs (1 to 2 atoms): 20 to 91 s each on 16 vCPUs (AMD EPYC).", "PBEsol bands of a film, in VASP, 2 runs (13 to 14 atoms): 1,434 to 6,111 s each on 16 vCPUs (AMD EPYC).", "PBEsol single point of a bulk crystal, in VASP, 2 runs (1 to 2 atoms): 5 to 25 s each on 16 vCPUs (AMD EPYC, Intel Xeon).", "RPBE bands of a film, in VASP, 2 runs (13 to 14 atoms): 1,732 to 6,147 s each on 16 vCPUs (AMD EPYC, Intel Xeon).", "RPBE single point of a bulk crystal, in VASP, 2 runs (1 to 2 atoms): 37 to 47 s each on 16 vCPUs (AMD EPYC).", "r²SCAN relaxation of a molecule, in VASP, 2 runs (2 atoms): 21 to 35 s each on 16 vCPUs (AMD EPYC).", "r²SCAN single point of a molecule, in VASP (2 atoms): 20 s on 16 vCPUs (AMD EPYC).", "PBEsol single point of a film, in VASP (13 atoms): 122 s on 16 vCPUs (Intel Xeon).", "PBEsol relaxation of a molecule, in VASP, 2 runs (2 atoms): 8 to 25 s each on 16 vCPUs (AMD EPYC, Intel Xeon).", "PBEsol single point of a molecule, in VASP (2 atoms): 11 s on 16 vCPUs (AMD EPYC).", "RPBE single point of a film, in VASP (13 atoms): 140 s on 16 vCPUs (AMD EPYC).", "RPBE relaxation of a molecule, in VASP, 2 runs (2 atoms): 7 to 18 s each on 16 vCPUs (AMD EPYC, Intel Xeon).", "RPBE single point of a molecule, in VASP (2 atoms): 19 s on 16 vCPUs (AMD EPYC)."]}